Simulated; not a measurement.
{"what": "the B 1s and N 1s XPS lines at a defect", "defect": "a dangling bond on Si, backed by three N", "passivant": "B in place of the Si", "place": "6.8 Å into the amorphous Si₃N₄ from interface 1, Si₃N₄ under SiO₂", "stack": "SiO₂ on Si₃N₄", "series": ["XPS lines: one dangling bond's passivants (at H91, a dangling bond on Si, backed by three N) in a stack of SiO₂ on Si₃N₄, by the passivant"], "model": "The clean cell has 264 atoms and is 11.3 × 11.3 Å in the plane. It repeats 14 Å of amorphous Si₃N₄ and 12 Å of amorphous SiO₂, with no vacuum. The two glasses are one small, fully bonded network, of about 2.8 g/cm³ in the nitride and 2.3 in the oxide. 7% of the nitride's atoms are H, which its band edges and permittivity leave out. The cell is one of 48 networks that were annealed by switching bonds under a model of springs, with 11 H atoms on chosen sorts of site. The learned potential PET-MAD relaxed the lowest, and r²SCAN chose among eight for a low energy, a clean gap and a usual density. The cell was aged until 47 anneals and pushes with PET-MAD proposed nothing that r²SCAN put 0.01 eV lower. r²SCAN then relaxed its atoms and its period. A real interface has many local structures, and this is only one.", "method": "XPS binding energies by ΔSCF in VASP 6.6.1, with plane waves to 420 eV and PAW potentials, in the screened hybrid HSE06, the meta-GGA r²SCAN and the GGA PBEsol, each self-consistent. A binding energy is the total energy with one core electron taken from one atom, less the ground state's, with the atoms held. The valence electrons relax about the hole. The hole is spherical and has no spin, and the other core electrons are frozen, so there are no multiplets, spin–orbit splittings, satellites or widths. The structures were relaxed beforehand in our DFT code's HSE06. The runs have the one k-point (¼, ¼, ¼). The electron leaves the cell, and the hole's periodic images are removed by this study's own solution of Komsa and Pasquarello's model, with the layers' calculated optical permittivities. That leaves a lone hole at its nearest interface, with the thick layer on each side going on for ever, and with any layer of under 8.5 Å between them as it is. No layer has free carriers. The defect has the lowest form that a search found near its site, from starts that were built by rule or proposed by learned potentials. It's named as it was built, and its bonds show what it became. Only a few of the added and near atoms have a hole. Most near ones were picked for a bond to an added atom or for the largest change of their potential in our DFT code, so they aren't typical. Each charge has the spin that a search for lower electronic states found in our DFT code, and keeps it with the hole. Of the charges that stayed at the defect, those given are up to three that HSE06 has lowest as the Fermi level crosses the gap of amorphous Si₃N₄, with the one at its top, and the neutral one of a bare O vacancy. None under −4 was tried, and those over +4 only for some impurities and added protons. The defect's own images are removed by that model too, with static permittivities, and its cell is lined up with the clean stack at the far atoms. The PAW files are B_GW, H, N, O and Si_GW. VASP's warning from BRMIX comes once, as a charged cell's run starts from neutral atoms' densities, and is harmless there. Where mixing didn't settle, a run went on by direct minimisation, and any error from FEXCP is that first try's.", "known_errors": "Against measurements, this study's HSE06 values (r²SCAN's at metals) were off on average by 0.32 eV (28.4%) in 55 shifts of atoms at interfaces or defects (with the right sign in 50 of the 51 of 0.3 eV or more), 0.33 eV (12.1%) in 16 shifts between layers (with the right sign in 16 of the 16 of 0.3 eV or more) and 0.42 eV (42% of a typical shift of 1 eV) in 38 lines counted from another element's or from a metal's Fermi level. Our marks are 25% with nine right signs in ten for each of the first two groups, and 0.5 eV for the third. By those, the first misses. Without GeO₂'s values, whose miss led us to change Ge's PAW file, the first group was 0.29 eV (26.6%) off, and the first misses. 49 more measured values have no calculated one. A measured peak's assignment to a bonding is itself often inferred, and some were measured on another shell, as Ga's and Ge's 3d. As a test of the frozen core, HSE06's shifts between gas molecules were set against all-electron ΔSCF in PySCF: B 1s was, in one shift, 0.33 eV (7%) too large; N 1s was, on average over 5 shifts, 0.07 eV (2%) off. In r²SCAN, a cell of twice the area moved six shifts in three clean stacks by up to 0.04 eV (4% of a shift of 1 eV), and a 4 × 4 mesh of k-points by up to 0.01. A shift between two layers includes this model's interface dipole. Its error can only be judged from the band offsets, which have the functional's own error too. In our DFT code's HSE06 its barrier for holes from amorphous Si₃N₄ into amorphous SiO₂, as a mean over its interfaces, is 0.28 eV (11%) under one laboratory's measurement. Over this study's defects the size checks average 0.02, 0.03 and 0.07 eV at charges 0, ±1 and ±2 (about 9, 3 and 6% of the initial-state changes), though far-reaching forms have none. At ±3 and ±4, where few have one, the correction for the defect's images averages 0.4 eV (25%). No higher charge has one, so those are the least sure. ", "notes": ["With the defect in charge −2, some of its carriers may lie in one of the stack's own traps, and not on the defect."], "conventions": "A shift is positive where the binding energy is higher, and counts from a layer's mean line in the clean stack: N 1s from that of the amorphous Si₃N₄. A mean line is that of the layer's regular inner atoms, with their mean initial state and the mean screening of up to three of them. A shift's initial-state part is that of the core's Kohn–Sham level in the ground state, and its final-state part is the rest, which comes from how the hole is screened. Each binding energy is calculated as a difference from the same line in a gas, and put on an absolute scale by the measured B 1s at 202.85 eV in BF₃ (as given in Beach, Lawrence Berkeley Laboratory report LBL-19459, 1985) and N 1s at 405.56 eV in NH₃ (as given in Huang, J. Chem. Theory Comput., 20, 7990, 2024). A shift uses no measured value. The valence edge of amorphous Si₃N₄ is its bulk's, at the layer's middle in the clean stack, in each functional's own bands, and a crystal's includes spin–orbit coupling. Its distance from this cell's last filled level is our DFT code's, with r²SCAN's for PBEsol. A measurement from the Fermi level is higher by that level's height over the edge. An IAO charge is an atom's charge in our DFT code's intrinsic atomic orbitals, in HSE06, without the hole. Atoms keep their numbers in the clean stack. A depth counts from the plane that divides two layers, which an interface's own atoms can lie on either side of. Both interfaces are Si₃N₄ under SiO₂. Added atoms follow the last. A change is an atom's binding energy with the defect, less its own in the clean stack. Places in Å count from the defect's centre, with z across the layers.", "mean_lines_of_the_clean_stack": [{"line": "N 1s", "layer": "amorphous Si₃N₄", "inner_atoms": 42, "of_which_a_hole_counts_in_the_mean": 3, "shift_eV": "the zero", "N 1s binding energy from the valence edge of amorphous Si₃N₄, eV": {"HSE06": 395.91, "r²SCAN": 396.47, "PBEsol": 396.85}, "standard_deviation_of_their_initial_state_shifts_in_PBEsol_eV": 0.38, "slope_of_the_layer's_initial_state_shifts_along_z_in_PBEsol_eV_per_nm": 0.0, "part of the line that is screening by the other layers, in the continuum model, eV": 0.05}], "the_same_atoms_in_the_clean_stack": [{"atom": "N7", "place": "5.1 Å into the amorphous Si₃N₄ from interface 1", "bonds_angstrom": {"Si90": 1.751, "Si174": 1.752, "Si173": 1.783}, "bond_angles_degrees": [101, 115, 126], "N 1s shift, eV": {"HSE06": 0.25, "r²SCAN": 0.24, "PBEsol": 0.22}, "parts_of_PBEsol's_shift_eV": {"initial_state": 0.28, "final_state": -0.06}}, {"atom": "N49", "place": "4.1 Å into the amorphous Si₃N₄ from interface 1", "bonds_angstrom": {"Si174": 1.661, "Si127": 1.741, "Si96": 1.809}, "bond_angles_degrees": [94, 99, 130], "N 1s shift, eV": {"HSE06": -0.11, "r²SCAN": -0.13, "PBEsol": -0.12}, "parts_of_PBEsol's_shift_eV": {"initial_state": -0.19, "final_state": 0.07}}], "with_the_defect": [{"charge": "0", "net_spin_moment_mu_B": 0, "place": "6.6 Å into the amorphous Si₃N₄ from interface 1", "new_bonds_angstrom": {"N7–B265": 1.51, "N16–B265": 1.47, "N52–B265": 1.46}, "atoms_with_a_hole": [{"atom": "B265", "which": "added", "place": "6.6 Å into the amorphous Si₃N₄ from interface 1", "bonds_angstrom": {"N52": 1.463, "N16": 1.468, "N7": 1.505}, "bond_angles_degrees": [115, 120, 125], "iao_charge": 0.42, "B 1s binding energy from the valence edge of amorphous Si₃N₄, eV": {"HSE06": 189.67, "r²SCAN": 190.27, "PBEsol": 190.72}}, {"atom": "N7", "which": "bonded to the added B", "place": "5.2 Å into the amorphous Si₃N₄ from interface 1", "bonds_angstrom": {"B265": 1.505, "Si174": 1.752, "Si173": 1.784}, "bond_angles_degrees": [103, 111, 125], "iao_charge": -0.93, "N 1s shift, eV": {"HSE06": 0.29, "r²SCAN": 0.27, "PBEsol": 0.26}, "parts_of_PBEsol's_shift_eV": {"initial_state": 0.25, "final_state": 0.01}, "change_eV": {"HSE06": 0.04, "r²SCAN": 0.03, "PBEsol": 0.04}, "parts_of_PBEsol's_change_eV": {"initial_state": -0.03, "final_state": 0.07}}, {"atom": "N49", "which": "3.3 Å from the defect's centre", "place": "4.1 Å into the amorphous Si₃N₄ from interface 1", "bonds_angstrom": {"Si174": 1.672, "Si127": 1.749, "Si96": 1.789}, "bond_angles_degrees": [94, 97, 131], "iao_charge": -1.12, "N 1s shift, eV": {"HSE06": -0.15, "r²SCAN": -0.16, "PBEsol": -0.15}, "parts_of_PBEsol's_shift_eV": {"initial_state": -0.23, "final_state": 0.08}, "change_eV": {"HSE06": -0.03, "r²SCAN": -0.03, "PBEsol": -0.03}, "parts_of_PBEsol's_change_eV": {"initial_state": -0.04, "final_state": 0.01}}], "near_atoms_angstrom": {"B265": [0.0, 0.0, 0.0], "N52": [0.36, 1.35, -0.44], "N16": [-0.61, -0.85], "N7": [0.37, -0.45, 1.39], "N39": [-2.15, 0.21, 0.98], "Si173": [-1.19, -0.35, 2.26], "Si174": [1.86, 0.31, 1.91], "Si134": [-0.31, -2.68, -0.34], "Si186": [-0.19, 1.79, -2.05], "Si96": [0.9, 2.49], "Si136": [-1.8, -0.59, -2.06], "N13": [-1.76, -2.29], "N31": [3.02, 0.8, 0.61], "N49": [1.33, 1.8, 2.46], "N65": [1.37, -2.97, -0.65], "Si115": [-3.41, -0.67, 0.2], "N5": [-0.5, 3.06, 1.67]}, "PBEsol's initial-state changes of the near atoms' lines, with no hole, eV": {"N52 1s": 0.23, "N16 1s": 0.07, "N7 1s": -0.03, "N39 1s": 0.03, "Si173 2p": -0.04, "Si174 2p": 0.04, "Si134 2p": 0.1, "Si186 2p": 0.09, "Si96 2p": -0.07, "Si136 2p": -0.03, "N13 1s": -0.08, "N31 1s": -0.04, "N49 1s": -0.04, "N65 1s": 0.01, "Si115 2p": -0.01, "N5 1s": 0.04}}, {"charge": "−2", "net_spin_moment_mu_B": 0, "place": "6.6 Å into the amorphous Si₃N₄ from interface 1", "new_bonds_angstrom": {"N7–B265": 1.49, "N16–B265": 1.5, "N52–B265": 1.46, "Si96–Si178": 2.37}, "atoms_with_a_hole": [{"atom": "B265", "which": "added", "place": "6.6 Å into the amorphous Si₃N₄ from interface 1", "bonds_angstrom": {"N52": 1.462, "N7": 1.494, "N16": 1.498}, "bond_angles_degrees": [117, 121, 122], "iao_charge": 0.43}, {"atom": "N7", "which": "bonded to the added B", "place": "5.2 Å into the amorphous Si₃N₄ from interface 1", "bonds_angstrom": {"B265": 1.494, "Si174": 1.768, "Si173": 1.772}, "bond_angles_degrees": [106, 117, 123], "iao_charge": -0.92, "parts_of_PBEsol's_shift_eV": {"initial_state": -0.8, "final_state": -0.02}, "parts_of_PBEsol's_change_eV": {"final_state": 0.04}}, {"atom": "N49", "which": "3.8 Å from the defect's centre", "place": "3.4 Å into the amorphous Si₃N₄ from interface 1", "bonds_angstrom": {"Si174": 1.63, "Si127": 1.634}, "bond_angles_degrees": [121], "iao_charge": -1.2, "parts_of_PBEsol's_shift_eV": {"initial_state": -2.95, "final_state": -0.09}, "parts_of_PBEsol's_change_eV": {"initial_state": -2.75, "final_state": -0.17}}], "near_atoms_angstrom": {"B265": [0.0, 0.0, 0.0], "N52": [0.32, 1.31, -0.57], "N7": [0.34, -0.31, 1.42], "N16": [-0.63, -1.09], "N39": [-2.2, 0.14, 0.99], "Si173": [-1.21, -0.34, 2.28], "Si186": [-0.2, 1.65, -2.2], "Si174": [1.8, 0.44, 2.08], "Si134": [-0.34, -2.77, -0.33], "Si136": [-1.83, -0.69, -2.03], "Si96": [0.57, 2.87, 0.32], "N13": [-1.79, 1.0, -2.36], "N31": [2.98, 0.79, 0.71], "N65": [1.34, -0.67], "N5": [-0.44, 2.91, 1.74], "Si115": [-3.44, 0.21], "Si139": [-3.28, 1.43, 1.25], "N49": [1.43, 1.62, 3.14]}}], "agreement_of_the_functionals_on_the_changes": {"margin": 0.1, "all methods": {"on_each_atom's_sign": {"agree": 2, "disagree": 0, "too_close_to_tell": 2}, "on_each_pair's_order": {"agree": 5, "disagree": 0, "too_close_to_tell": 1}}, "r²SCAN against HSE06": {"on_each_atom's_sign": {"agree": 2, "disagree": 0, "too_close_to_tell": 2}, "on_each_pair's_order": {"agree": 5, "disagree": 0, "too_close_to_tell": 1}, "mean_difference": 0.0175, "mean_absolute_difference_as_percent_of_the_mean_size": 2.1, "mean_absolute_difference_in_changes_between_atoms_as_percent_of_their_mean_size": 2.2}, "PBEsol against HSE06": {"on_each_atom's_sign": {"agree": 2, "disagree": 0, "too_close_to_tell": 2}, "on_each_pair's_order": {"agree": 5, "disagree": 0, "too_close_to_tell": 1}, "mean_difference": 0.075, "mean_absolute_difference_as_percent_of_the_mean_size": 6.9, "mean_absolute_difference_in_changes_between_atoms_as_percent_of_their_mean_size": 6.8}}, "median minutes for one hole on 32 CPUs, with each functional starting from the last one's orbitals": {"PBEsol": 2.9, "r²SCAN": 3.6, "HSE06": 16.2}, "run_times": ["single points of the ground state in VASP, in PBEsol, then r²SCAN, then HSE06, 3 runs (263 to 264 atoms): 1,743 to 3,114 s each on 32 vCPUs (AMD EPYC, Intel Xeon).", "single points with a core hole in VASP, in PBEsol, then r²SCAN, then HSE06, 11 runs (263 to 264 atoms): 1,164 to 1,923 s each on 32 vCPUs (AMD EPYC, Intel Xeon)."]}